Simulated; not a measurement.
{"formula": "Sc2Si2O7", "space_group": "Fd-3m", "property": "band gap", "method": {"name": "HSE06, without phonons or spin–orbit coupling, but for the values that name the coupling", "program": "dft"}, "notes": ["HSE06's band edges were sought on its k-mesh, at points where the ground state's bands lie at or near their edges, and where its own levels pointed to a narrower gap. So a place that symmetry doesn't fix is usually taken from those bands, and is only rough.", "Coordinates of k are in the reciprocal axes of the conventional cell.", "The remaining notes are on the crystal's structure and ground state.", "The measured crystal that matches it was made under high pressure, and may be only metastable at normal pressure.", "A real form can lie above another if it is made at high pressure or temperature. DFT can also misrank two forms, as r²SCAN puts rutile above anatase, and hcp Co above bcc."], "caution": "The crystal's structure or ground state is in some doubt; see the notes after the results.", "structure": {"origin_choice": 2, "cell": {"a": 9.286}, "sites": [["Sc", "16c", 0, 0, 0], ["Si", "16d", 0.5, 0.5, 0.5], ["O", "8a", 0.125, 0.125, 0.125], ["O", "48f", 0.4261, 0.125, 0.125]], "relaxed_in": "r²SCAN", "starting_structure": "a measured one from the Crystallography Open Database"}, "values": {"band_gap_eV": 5.68, "gap_type": "indirect", "valence_top_at": "near k = (0.67, 0.67, 0)", "conduction_bottom_at": "near k = (0.76, 0, 0)", "least_direct_gap_eV": 5.75, "least_direct_gap_at": "near k = (0.72, 0.72, 0)", "band_gap_with_spin_orbit_eV": 5.68}, "ground_state": {"method": "r²SCAN", "program": "dft", "energy_above_hull_meV_per_atom": 68, "band_gap_eV": 4.32, "magnetic_order": "none"}, "notes_on_the_results": {"notes": ["Spin–orbit coupling doesn't change the gap in r²SCAN on this structure, and so is taken not to change HSE06's.", "The remaining notes are on the crystal's structure and ground state.", "The crystal lies 68 meV per atom above another structure of this formula, a measured one (COD 1528085) in space group C2/m."], "on_the_method": {"known_error": "In our tests on crystals other than halides to which it gave 4 to 6 eV, HSE06 missed 14 measured band gaps by 0.4 eV on average, nearly always too narrow, and 28 edges of absorption by as much, either way."}}, "run_times": {"this_property": ["HSE06 single point with band energies (22 atoms, 3×3×3 k-mesh, bands at 3 k-points): 40 s on 16 vCPUs (AMD EPYC).", "r²SCAN+SOC single point with band energies (22 atoms, 4×4×4 k-mesh, with a search for the band edges): 2.3 min on 16 vCPUs (AMD EPYC).", "Together these used 47 vCPU-minutes.", "Of these, the runs added for a study of the band edges with spin–orbit coupling used 36 vCPU-minutes."]}}